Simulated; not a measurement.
{"step": "Ga–H + HF → Ga–F + H₂", "site": "a dangling bond on Ga, backed by three N", "place": "0.9 Å into the Al₀.₂₅Ga₀.₇₅N from interface 1, the Ga face, (0001), of Al₀.₂₅Ga₀.₇₅N under Al₂O₃", "stack": "Al₂O₃ on Al₀.₂₅Ga₀.₇₅N(0001)", "series": ["a molecule that takes the H off one passivated site (at H159, a dangling bond on Ga, backed by three N) in a stack of Al₂O₃ on Al₀.₂₅Ga₀.₇₅N(0001), by the molecule", "X–H + HF → X–F + H₂ (X is the site's own atom), at the dangling bond that H159 leaves in a stack of Al₂O₃ on Al₀.₂₅Ga₀.₇₅N(0001), and in stacks of the same bonding, by the channel's share of Al"], "model": "The clean cell has 285 atoms and is 11.5 × 11.5 Å in the plane. It repeats 13 Å of Al₀.₂₅Ga₀.₇₅N and 11 Å of amorphous Al₂O₃, with no vacuum. The cell is a periodic stack of 13 Å of Al₀.₂₅Ga₀.₇₅N(0001), at GaN's r²SCAN lattice in the plane, and 11 Å of amorphous Al₂O₃, of about 3.2 g/cm³. The alloy's Al atoms lie at random, while its band edges are those of an ordered crystal. The channel's two faces have 12 N–Al, 10 Ga–O, 4 Al–O, 3 N–H and 1 Ga–H bonds. The film has just enough oxygen to close every shell. The learned potentials NEP89 and PET-MAD melted the film and cooled it over about 110 ps, with restraints that kept the faces' chosen bonds, the layers and a small dipole, and hindered its crystallising. It was chosen from several such quenches for a clean gap and a weak field in the channel, in r²SCAN, as Al₂O₃ on GaN(0001), whose elements were then changed. r²SCAN made and undid 24 defects in it, to let it settle, and relaxed its atoms and its period. A real interface has many local structures, and this is only one model. The disorder of so small a cell leaves a built-in field of about 0.6 V/nm in the film, in HSE06, which shifts its levels with depth. The Al₂O₃ has partly ordered, following the crystal, with its O in five planes, so it is no true glass, though its band edges are taken as the glass's.", "method": "Plane-wave PAW DFT in our DFT code, with waves that fade out about a cutoff of 510 eV and end at 561, the one k-point (¼, ¼, ¼) and 0.01 eV of Gaussian smearing. A model of springs sketched routes for this step, with its possible partners and the sides from which they meet. A learned potential followed those, and proposed 4 routes. The meta-GGA r²SCAN took a single point at each one's top, and relaxed the ends of each, with all atoms free in a fixed lattice. It ran a climbing-image nudged elastic band of five inner images on 2 of them, and the one with about the lowest top is given, with a preference for the named bonds and for low ends. The screened hybrid HSE06 then relaxed that route's ends and band again. The values in the double range-separated hybrid HISS are single points on HSE06's structures. The values in r²SCAN+rVV10 and the GGA RPBE are single points on r²SCAN's structures. The periodic images of each stage's fitted dipole are removed by this study's own model of layered dielectrics. Every functional's start, top and end were solved with a search for lower electronic states. This is one step at one site of one model, and another mechanism can be lower. The energies have no vibrations, tunnelling or temperature.", "known_errors": "Against 10 measured activation energies of H₂'s reaction with dangling bonds and of the H's loss, with zero-point terms, HSE06 was 0.35 eV off on average (16% of their size). That missed our marks, but beat predicting no change between like cases. The others' mean misses were: HISS 0.36 eV (17%), r²SCAN 0.39 eV (18%). At the Si and Ge of a channel, its barriers counted from H₂ in the gas were on average 0.33 eV too low (21%), and its energies to free an H atom 0.48 eV too high (18%). Some of the measured barriers count from H₂ dissolved in the oxide, which could move that first error by 0.1 eV (6%) either way. Those are all in Si, SiGe, SiC or SiO₂, and no other material's, passivant's or step's energy was checked. In 162 cases drawn at random, a wider search from another seed found a top over 0.1 eV lower in r²SCAN for 11, by up to 1.05 eV (65% of its barrier). In 124 cases, VASP's r²SCAN barrier on the same structures differed by 0.01 eV on average (0.9%). A site alone was relaxed once from the clean stack's structure, with no search for lower forms. ", "notes": ["In HSE06 and r²SCAN the program warned that an end may lie above its minimum, which would make the barrier from it too low.", "In r²SCAN another route's end, with the products placed otherwise, lies 0.47 eV under this one's, so the barrier from there is that much higher."], "conventions": "The reaction energy is the end's less the start's. Each is this route's own local minimum, with the reactants or the products side by side, and their lowest form can lie well under it. Atoms keep their numbers in the clean stack, but for added ones and the site's own H, which follow those, and z runs across the layers. Each near atom is given in one periodic image, so a bond may cross the cell's edge. An IAO charge is an atom's charge in our DFT code's intrinsic atomic orbitals.", "bonds_in_HSE06": {"broken": ["Ga144–H286", "F287–H288"], "formed": ["Ga144–F287", "Al199–F287", "H286–H288"]}, "barrier_eV": {"HSE06": 0.33, "HISS": 0.33, "r²SCAN": 0.25, "r²SCAN+rVV10": 0.25, "RPBE": 0.26}, "reverse_barrier_eV": {"HSE06": 0.85, "HISS": 0.91, "r²SCAN": 0.84, "r²SCAN+rVV10": 0.83, "RPBE": 0.78}, "reaction_energy_eV": {"HSE06": -0.52, "HISS": -0.58, "r²SCAN": -0.59, "r²SCAN+rVV10": -0.58, "RPBE": -0.52}, "eV over the neutral passivated site alone and HF in the gas": {"start": {"HSE06": 0.66, "HISS": 0.6, "r²SCAN": 0.41, "r²SCAN+rVV10": 0.21, "RPBE": 1.17}, "top": {"HSE06": 0.99, "HISS": 0.93, "r²SCAN": 0.66, "r²SCAN+rVV10": 0.46, "RPBE": 1.44}, "end": {"HSE06": 0.14, "HISS": 0.02, "r²SCAN": -0.18, "r²SCAN+rVV10": -0.37, "RPBE": 0.66}}, "eV over the neutral passivated site alone and H₂ in the gas": {"start": {"HSE06": 1.48, "HISS": 1.5, "r²SCAN": 1.47, "r²SCAN+rVV10": 1.34, "RPBE": 1.82}, "top": {"HSE06": 1.81, "HISS": 1.83, "r²SCAN": 1.72, "r²SCAN+rVV10": 1.59, "RPBE": 2.08}, "end": {"HSE06": 0.96, "HISS": 0.92, "r²SCAN": 0.88, "r²SCAN+rVV10": 0.75, "RPBE": 1.3}}, "reaction_energy_between_the_separated_parts_eV": {"HSE06": -0.82, "HISS": -0.89, "r²SCAN": -1.05, "r²SCAN+rVV10": -1.12, "RPBE": -0.64}, "agreement_of_the_functionals": {"spread_of_the_barrier": "0.08 eV, or 24% of HSE06's barrier", "all_give_the_reaction_energy_one_sign": true}, "paths": {"HSE06": {"distance_along_it_angstrom": [0.0, 1.15, 2.13, 3.2, 4.32, 5.35, 6.27], "uncorrected_energy_eV": [0.0, 0.18, 0.34, 0.27, -0.43, -0.53, -0.52], "lengths_angstrom": {"Ga144–H286": [1.58, 1.61, 1.81, 2.17, 2.74, 3.21, 2.74], "Ga144–F287": [3.13, 2.95, 2.86, 2.32, 1.86, 1.86, 1.86], "Al199–F287": [3.73, 3.27, 2.91, 2.7, 2.28, 2.02, 2.03], "H286–H288": [1.29, 1.14, 0.82, 0.75, 0.74, 0.75, 0.74], "F287–H288": [0.96, 1.0, 1.42, 1.83, 1.89, 1.93, 2.42]}}, "r²SCAN": {"distance_along_it_angstrom": [0.0, 1.19, 2.13, 3.11, 4.19, 5.16, 6.17], "uncorrected_energy_eV": [0.0, 0.17, 0.26, 0.21, -0.46, -0.6, -0.59], "lengths_angstrom": {"Ga144–H286": [1.57, 1.61, 1.79, 2.17, 2.64, 3.1, 2.69], "Ga144–F287": [3.15, 2.95, 2.85, 2.43, 1.86, 1.87, 1.86], "Al199–F287": [3.73, 3.25, 2.92, 2.73, 2.41, 2.03, 2.03], "H286–H288": [1.26, 1.11, 0.83, 0.75, 0.74, 0.74, 0.74], "F287–H288": [0.97, 1.03, 1.41, 1.82, 1.92, 1.93, 2.42]}}}, "hydrogen's_vibrations_in_r²SCAN": {"moving_atoms_with_all_others_held": ["H286", "H288"], "harmonic_modes_per_cm": {"start": [511, 681, 785, 1111, 1959, 2967], "top": [268, 415, 987, 1124, 1314, 3066], "end": [209, 343, 522, 776, 900, 4383]}, "note": "The top's unstable mode needs atoms that are held here, so it isn't among these, and the top's zero-point term keeps a mode too many.", "zero_point_energy_to_add_eV": {"barrier": {"H": -0.052, "D": -0.037}, "reverse_barrier": {"H": 0.003, "D": 0.002}, "reaction_energy": {"H": -0.055, "D": -0.039}}}, "rates": {"about": "Estimates as (kT/h) exp(−barrier/kT), with any zero-point term above, and with no entropy or tunnelling. They are for atoms that already lie as at that end, so the supply of a reactant isn't in them. A barrier under 0.15 eV has none, nor has a path with no top between its ends, or an end that is held or that lies over a dip. The isotope ratio is from the harmonic partition functions of the modes above. An error of 0.1 eV is a factor of 18 at 125 °C, and of 6 at 400 °C.", "forward at 125 °C": {"log10_per_second": {"HSE06": 9.4, "HISS": 9.4, "r²SCAN": 10.4, "r²SCAN+rVV10": 10.4, "RPBE": 10.3}, "spread_in_decades": 1.0, "rate_over_that_with_D_for_every_moving_H": 1.4}, "forward at 400 °C": {"log10_per_second": {"HSE06": 11.1, "HISS": 11.1, "r²SCAN": 11.7, "r²SCAN+rVV10": 11.7, "RPBE": 11.6}, "spread_in_decades": 0.6, "rate_over_that_with_D_for_every_moving_H": 1.1}, "reverse at 125 °C": {"log10_per_second": {"HSE06": 2.1, "HISS": 1.4, "r²SCAN": 2.2, "r²SCAN+rVV10": 2.4, "RPBE": 3.0}, "spread_in_decades": 1.6, "rate_over_that_with_D_for_every_moving_H": 1.2}, "reverse at 400 °C": {"log10_per_second": {"HSE06": 6.8, "HISS": 6.3, "r²SCAN": 6.8, "r²SCAN+rVV10": 6.9, "RPBE": 7.3}, "spread_in_decades": 1.0, "rate_over_that_with_D_for_every_moving_H": 1.2}}, "electrons_in_HSE06": {"gap of Al₀.₂₅Ga₀.₇₅N, eV": 3.71, "start": {"iao_charges": {"H286": -0.2, "F287": -0.41, "H288": 0.43, "Ga144": 0.73}}, "top": {"iao_charges": {"H286": -0.04, "F287": -0.54, "H288": 0.21, "Ga144": 0.87}}, "end": {"iao_charges": {"H286": 0.06, "F287": -0.49, "H288": 0.03, "Ga144": 0.97}}}, "ends_in_HSE06": {"start": [{"atom": "H286", "bonds_angstrom": {"Ga144": 1.576}}, {"atom": "F287", "bonds_angstrom": {"H288": 0.955}}, {"atom": "H288", "bonds_angstrom": {"F287": 0.955}}, {"atom": "Ga144", "bonds_angstrom": {"H286": 1.576, "N135": 1.949, "N130": 1.952, "N126": 1.957}, "bond_angles_degrees": [98.0, 102.1, 111.5, 113.0, 114.2, 116.6]}], "end": [{"atom": "H286", "bonds_angstrom": {"H288": 0.742}}, {"atom": "F287", "bonds_angstrom": {"Ga144": 1.858, "Al199": 2.027}, "bond_angles_degrees": [132.0]}, {"atom": "H288", "bonds_angstrom": {"H286": 0.742}}, {"atom": "Ga144", "bonds_angstrom": {"F287": 1.858, "N126": 1.925, "N130": 1.928, "N135": 1.935}, "bond_angles_degrees": [93.8, 96.8, 112.0, 116.7, 116.8, 117.8]}]}, "near_atoms_in_HSE06_angstrom": {"start": {"H288": [-0.06, -0.52, 0.43], "H286": [0.36, 0.44, -0.32], "F287": [-0.59, -1.18, 0.88], "Ga144": [0.04, 0.22, -1.85], "O272": [0.46, 0.84, 1.88], "Al199": [0.5, 2.38, 0.97], "Al271": [-1.23, 0.55, 2.63], "N126": [-1.8, -0.29, -2.29], "N135": [1.38, -1.09, -2.36], "O160": [-0.93, 2.85, -0.05], "Al186": [1.9, -0.05, 2.52], "N130": [0.51, 2.01, -2.49], "O165": [1.25, -3.04, 0.02], "O163": [2.14, 2.51, 0.07], "O176": [1.66, -1.77, 2.34], "O162": [-2.65, -2.13, -0.1], "O151": [3.38, -1.23, 0.2], "Ga136": [3.15, -0.68, -1.61], "O171": [-2.77, -0.1, 2.03], "O256": [-0.55, -0.95, 3.62], "Al148": [2.19, 2.45, -1.75], "Al204": [0.15, -2.41, 3.0], "Al275": [2.74, -2.78, 1.16], "O232": [-0.89, -3.45, 1.96], "O225": [3.64, 0.31, 2.29], "Ga111": [-1.78, -0.3, -4.29], "Al115": [0.47, 1.97, -4.36], "N99": [0.01, 0.21, -4.9]}, "top, those over 0.1 Å from the start": {"H288": [0.0, 0.0, 0.0], "H286": [0.75, -0.07, -0.33], "F287": [-1.3, 0.18, 0.54], "Ga144": [0.04, 0.15, -1.98], "Al271": [-1.33, 0.52, 2.38], "O162": [-2.52, -2.18, -0.08], "O171": [-3.0, -0.15, 2.09], "O256": [-0.63, -0.97, 3.48]}, "end, those over 0.1 Å from the start": {"H288": [2.01, 0.34, 0.26], "H286": [1.53, -0.22, 0.27], "F287": [-0.34, 0.73, -0.17], "Ga144": [-0.04, 0.26, -1.94], "O272": [0.42, 0.83, 2.07], "Al199": [0.33, 2.28, 0.95], "O160": [-1.0, 3.13, -0.02], "O162": [-2.46, -2.06, -0.07], "O151": [3.54, -1.35, 0.17]}}, "other_routes_in_r²SCAN": ["Its top lies 0.26 eV over the given one's."], "run_times": ["r²SCAN relaxation in our DFT code (285 atoms): 55 s on 16 vCPUs (AMD EPYC).", "r²SCAN single point with a search for lower states in our DFT code, 5 runs (285 to 287 atoms): 111 to 566 s each on 16 vCPUs (AMD EPYC, AMD EPYC 9R45, Intel Xeon, Intel Xeon 6975P-C).", "sketches of the reaction's routes from a model of springs: 5 s on 2 vCPUs (AMD EPYC).", "searches for saddles and their ends with a learned potential, and not DFT (287 atoms): 92 s on one shared H100.", "r²SCAN single point in our DFT code, 4 runs (287 atoms): 40 to 73 s each on 16 vCPUs (AMD EPYC, Intel Xeon).", "r²SCAN relaxation of a reaction's end in our DFT code, 9 runs (285 to 287 atoms): 99 to 315 s each on 16 vCPUs (AMD EPYC, Intel Xeon).", "r²SCAN elastic band in our DFT code, 2 runs (287 atoms): 1,066 to 1,869 s each on 16 vCPUs (AMD EPYC, Intel Xeon).", "HSE06 relaxation in our DFT code (285 atoms): 322 s on 16 vCPUs (AMD EPYC).", "HSE06 single point with a search for lower states in our DFT code, 2 runs (285 atoms): 36 s each on one H200.", "HSE06 relaxation of a reaction's end in our DFT code, 2 runs (287 atoms): 450 to 612 s each on 16 vCPUs (Intel Xeon).", "HSE06 elastic band in our DFT code (287 atoms): 3,043 s on 32 vCPUs (Intel Xeon).", "HSE06 single point with a search for lower states in our DFT code, 3 runs (287 atoms): 37 s each on one H100.", "HSE06 relaxation of a reaction's end in our DFT code (285 atoms): 17 s on one H200.", "HISS single point with a search for lower states in our DFT code, 3 runs (287 atoms): 52 to 53 s each on one H100.", "HISS single point with a search for lower states in our DFT code, 2 runs (285 atoms): 54 to 59 s each on one H200.", "RPBE single point with a search for lower states in our DFT code, 5 runs (285 to 287 atoms): 128 to 336 s each on 16 vCPUs (AMD EPYC, AMD EPYC 9755, Intel Xeon).", "r²SCAN+rVV10 single point with a search for lower states in our DFT code, 5 runs (285 to 287 atoms): 195 to 514 s each on 16 vCPUs (AMD EPYC, AMD EPYC 9755, Intel Xeon).", "r²SCAN displacements of hydrogen in our DFT code, 3 runs (287 atoms): 472 to 936 s each on 16 vCPUs (AMD EPYC, Intel Xeon)."]}